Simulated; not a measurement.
{"formula": "ZnBe2Se3", "space_group": "Cc", "property": "Seebeck coefficient against doping and temperature", "of": {"carriers": "electrons"}, "method": {"name": "Boltzmann equation at a constant relaxation time, on HSE06's bands with spin–orbit coupling, as our own script fitted them to its levels and r²SCAN's", "program": "The DFT code and BoltzTraP2 26.3.1"}, "notes": ["BoltzTraP2 interpolated the bands from 537 k-points that symmetry leaves distinct, and misses further points near the edges by about 1 meV.", "Each mass is that of one parabolic band with as many electrons and the same conductivity or Seebeck coefficient.", "The values without an axis are for grains of all orientations side by side. In so low a symmetry the axes are the conductivity's principal ones, which are found anew at each doping and temperature.", "While one sign of carrier conducts, the coefficient depends on how the relaxation time changes with energy, and not on its length. The second set of values has scattering in proportion to the density of states, which in doped crystals missed measurements by more, nearly always falling short, and sometimes had the wrong sign.", "Doping only moves the Fermi level in the static crystal's bands, which is crude at 10²¹ per cm³. Phonon drag and polarons are left out, and whether the crystal can be so doped or so heated isn't calculated.", "The remaining notes are on the crystal's structure and ground state.", "The gap in r²SCAN is typically 20 to 30% too narrow, by our tests."], "caution": "Some of these results are doubtful; see the notes after them.", "values": {"net_doping_per_cm3": [1e+18, 1e+19, 1e+20, 1e+21], "seebeck_coefficient_microvolt_per_K": {"300 K": [-402, -220, -103, -27], "600 K": [-536, -343, -174, -54], "900 K": [-606, -410, -225, -80]}, "seebeck_coefficient_with_scattering_by_density_of_states_microvolt_per_K": {"300 K": [-322, -138, -46, -10], "600 K": [-432, -241, -98, -21], "900 K": [-508, -313, -145, -35]}, "seebeck_coefficient_by_axis_microvolt_per_K": {"best conducting": {"300 K": [-395, -212, -95, -30], "600 K": [-524, -331, -164, -58], "900 K": [-594, -398, -214, -84]}, "second": {"300 K": [-394, -212, -96, -23], "600 K": [-526, -333, -169, -46], "900 K": [-602, -405, -225, -71]}, "third": {"300 K": [-436, -259, -123, -29], "600 K": [-576, -380, -194, -58], "900 K": [-631, -433, -239, -84]}}, "conductivity_over_relaxation_time_1e18_per_ohm_m_s": {"300 K": [0.076, 0.75, 7.2, 61], "600 K": [0.072, 0.72, 7.0, 59], "900 K": [0.069, 0.69, 6.7, 57]}, "conductivity_over_relaxation_time_by_axis_1e18_per_ohm_m_s": {"best conducting": {"300 K": [0.1, 0.99, 8.5, 65], "600 K": [0.089, 0.87, 8.0, 64], "900 K": [0.079, 0.79, 7.5, 62]}, "second": {"300 K": [0.09, 0.88, 7.5, 62], "600 K": [0.079, 0.78, 7.2, 59], "900 K": [0.072, 0.71, 6.9, 57]}, "third": {"300 K": [0.038, 0.4, 5.5, 55], "600 K": [0.05, 0.51, 5.7, 54], "900 K": [0.055, 0.55, 5.7, 53]}}, "fermi_level_above_the_conduction_band_bottom_eV": {"300 K": [-0.05, 0.02, 0.13, 0.43], "600 K": [-0.17, -0.05, 0.11, 0.42], "900 K": [-0.32, -0.14, 0.06, 0.41]}, "conductivity_mass_in_electron_masses": {"300 K": [0.37, 0.37, 0.39, 0.47], "600 K": [0.39, 0.39, 0.4, 0.48], "900 K": [0.41, 0.41, 0.42, 0.49]}, "seebeck_mass_in_electron_masses": {"300 K": [0.49, 0.53, 0.8, 0.91], "600 K": [0.7, 0.72, 0.82, 0.91], "900 K": [0.8, 0.81, 0.85, 0.92]}, "highest_power_factor_over_relaxation_time_1e10_W_per_m_K2_s": {"300 K": 7.7, "600 K": 24, "900 K": 42}, "doping_at_that_power_factor_per_cm3": {"300 K": 1e+20, "600 K": 3e+20, "900 K": 4e+20}, "seebeck_coefficient_at_that_power_factor_microvolt_per_K": {"300 K": -91, "600 K": -118, "900 K": -135}, "with_a_coefficient_of_at_least_100_microvolt_per_K": {"highest_power_factor_over_relaxation_time_1e10_W_per_m_K2_s": {"300 K": 7.6}, "doping_at_that_power_factor_per_cm3": {"300 K": 1e+20}, "seebeck_coefficient_at_that_power_factor_microvolt_per_K": {"300 K": -101}}, "gap_of_these_bands_eV": 3.4}, "structure": {"cell": {"a": 6.517, "b": 11.322, "c": 6.505, "beta": 109.1}, "sites": [["Zn", "4a", 0, 0.0863, 0], ["Be", "4a", -0.0002, 0.4167, 0.0014], ["Be", "4a", 0.002, 0.2543, 0.502], ["Se", "4a", 0.1047, 0.4183, 0.3682], ["Se", "4a", 0.1349, 0.2621, 0.8701], ["Se", "4a", 0.1394, 0.0951, 0.3934]], "relaxed_in": "r²SCAN", "starting_structure": "a calculated one from the Alexandria database"}, "ground_state": {"method": "r²SCAN", "program": "dft", "energy_above_hull_meV_per_atom": 14, "magnetic_order": "none"}, "notes_on_the_results": {"notes": ["The bands are r²SCAN's, corrected by a fit to HSE06's own levels at 40 k-points. Near the edges the fit misses a point that is left out of it by about 3 meV, on average.", "The bands have a gap of 3.40 eV, against a gap of 3.00 eV in r²SCAN with spin–orbit coupling.", "Within 0.3 eV of their bottom, the conduction bands have minima at the zone-boundary point k = (0, 1, 0) (one valley) and at the zone-boundary point k = (0.5, 0.5, −0.5) (2 valleys, 0.09 eV higher). Here k is in the reciprocal axes of the conventional cell. Valleys with a barrier of under 15 meV between them count as one.", "The highest power factor is sought among the dopings of 10¹⁷ to 10²¹ per cm³ that give the coefficient the carriers' own sign, and leave the Fermi level within 0.5 eV of the gap. At 300 K its coefficient is under 100 μV/K in size, so the carriers' own conduction of heat would leave a poor thermoelectric."], "on_the_method": {"known_error": "In our only tests with gaps over 1 eV in r²SCAN, on three oxides and TiCoSb, whose gaps reach 2.2 eV, it fell short of all 14 measured coefficients, typically by a third."}}, "run_times": {"this_property": ["r²SCAN+SOC single point with band energies, 10 runs (12 atoms, 36 k-points): from 18 s (bands at 5 k-points) to 57 s (bands at 87 k-points) on 16 vCPUs (AMD EPYC), summing to 7.1 min.", "Gaussian-process model of a hybrid's correction to the bands, 3 runs: 2 s each on 4 vCPUs (AMD EPYC), summing to 6 s.", "HSE06+SOC single point with band energies, 3 runs (12 atoms, 3×3×3 k-mesh, light settings): from 4.1 min (bands at 9 k-points) to 5.4 min (bands at 12 k-points) on 16 vCPUs (AMD EPYC), summing to 14 min.", "BoltzTraP2, band interpolation and Boltzmann transport (12 atoms, 16 bands, 537 irreducible k-points): 6 s on 4 vCPUs (AMD EPYC).", "BoltzTraP2, band interpolation and search for valleys (12 atoms, 16 bands, 537 irreducible k-points): 4 s on 4 vCPUs (AMD EPYC).", "Together these used 5.5 vCPU-hours."]}}